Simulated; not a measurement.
{"formula": "Ta3Nb6Pt", "space_group": "P2_1/m", "property": "relaxed structure and formation energy", "method": {"name": "r²SCAN", "program": "dft", "known_error": "On alloys and other crystals with few anions or none in our tests, it missed measured formation enthalpies by 0.05 eV per atom and volumes by 1.5% on average. Its competing phases and elements may have used any of our builds. Put on one zero, their energies agreed within 0.13 meV per atom in nine of ten, but about one magnetic run in fifty ended in another state."}, "notes": ["A learned potential took the relaxation's first steps, and DFT finished it. No distortion of lower symmetry was looked for, except any that an order of spins or orbitals brings, so the crystal may be unstable against one.", "The values with spin–orbit coupling rest on a further run, with no atom moved. All the others leave it out.", "The hull is built from a list of measured and predicted phases of these elements, in the same method. Most of those were relaxed by a learned potential and then loosely by DFT, which in a few left the potential's cell as it was.", "In our tests the cohesive energies of 22 transition metals missed by 0.4 eV per atom on average, and a compound carries its elements' errors in proportion.", "The states at the Fermi level are averaged over about 0.1 eV.", "A label such as Ta1 counts that element's sites, in the structure's order.", "The formation energy is relative to bcc Ta, bcc Nb and fcc Pt.", "Our list of phases has no other structure of this formula, so none was compared."], "structure": {"cell": {"a": 8.017, "b": 4.695, "c": 9.818, "beta": 106.8}, "sites": [["Ta", "2e", 0.0544, 0.25, 0.4031], ["Ta", "2e", 0.2486, 0.25, 0.0039], ["Ta", "2e", 0.8434, 0.25, 0.7978], ["Nb", "2e", 0.1402, 0.25, 0.6971], ["Nb", "2e", 0.3588, 0.25, 0.3099], ["Nb", "2e", 0.5506, 0.25, 0.9047], ["Nb", "2e", 0.6524, 0.25, 0.1977], ["Nb", "2e", 0.7404, 0.25, 0.4976], ["Nb", "2e", 0.9552, 0.25, 0.1052], ["Pt", "2e", 0.4413, 0.25, 0.6162]], "relaxed_in": "r²SCAN", "before_relaxation": {"source": "a calculated one from the Alexandria database", "space_group": "P2_1/m", "cell": {"a": 8.055, "b": 4.715, "c": 9.863, "beta": 106.78}, "sites": [["Ta", "2e", 0.0542, 0.25, 0.4027], ["Ta", "2e", 0.2491, 0.25, 0.0032], ["Ta", "2e", 0.8434, 0.25, 0.7976], ["Nb", "2e", 0.1399, 0.25, 0.6969], ["Nb", "2e", 0.3578, 0.25, 0.309], ["Nb", "2e", 0.5511, 0.25, 0.9052], ["Nb", "2e", 0.6523, 0.25, 0.1986], ["Nb", "2e", 0.7407, 0.25, 0.4984], ["Nb", "2e", 0.9554, 0.25, 0.1048], ["Pt", "2e", 0.4416, 0.25, 0.6154]]}}, "values": {"formation_energy_eV_per_atom": -0.173, "energy_above_hull_meV_per_atom": 33, "cohesive_energy_eV_per_atom": 6.99, "band_gap_eV": 0.0, "states_at_fermi_level_per_eV_per_atom": 0.86, "unenhanced_sommerfeld_coefficient_mJ_per_K2_per_mol_of_atoms": 2.02, "density_g_per_cm3": 12.16, "volume_Å3_per_atom": 17.69, "magnetic_order": "none", "formation_energy_with_spin_orbit_eV_per_atom": -0.176, "band_gap_with_spin_orbit_eV": 0.0, "states_at_fermi_level_with_spin_orbit_per_eV_per_atom": 0.86, "dimensions_of_bonding": 3, "is_polar": false, "nearest_neighbours_Å": {"Nb–Pt": 2.71, "Nb–Nb": 2.75, "Ta–Nb": 2.77}, "neighbours": {"Ta1": "9 Nb at 2.77 to 3.27 Å, 1 Pt at 3.20 Å and 4 Ta (2 at 3.29 and 2 at 3.32 Å)", "Ta2": "11 Nb (8 at 2.81 to 2.88 and 3 at 3.25 to 3.31 Å) and 3 Ta (2 at 3.27 and 1 at 3.29 Å)", "Ta3": "8 Nb at 2.82 to 2.89 Å, 1 Pt at 3.20 Å and 5 Ta (2 at 3.27, 1 at 3.29 and 2 at 3.32 Å)", "Nb1": "1 Pt at 2.75 Å, 5 Ta (1 at 2.77, 3 at 2.83 and 1 at 2.88 Å) and 8 Nb (2 at 2.89 and 6 at 3.24 to 3.34 Å)", "Nb2 and Nb5": "3 Pt at 2.82 to 2.95 Å, 4 Ta at 2.82 to 2.92 Å and 7 Nb at 2.82 to 3.37 Å", "Nb3": "1 Pt at 2.71 Å, 9 Nb (3 at 2.75 to 2.87 and 6 at 3.25 to 3.37 Å) and 4 Ta (1 at 2.83, 2 at 2.84 and 1 at 2.86 Å)", "Nb4": "8 Nb at 2.75 to 2.89 Å, 2 Pt at 3.20 Å and 4 Ta (1 at 3.25, 1 at 3.27 and 2 at 3.31 Å)", "Nb6": "7 Ta at 2.80 to 2.89 Å and 7 Nb (1 at 2.83 and 6 at 3.27 to 3.34 Å)", "Pt": "10 Nb at 2.71 to 3.20 Å and 2 Ta at 3.20 Å"}, "shortest_distances_of_other_pairs_Å": {"Pt–Pt": 3.58}, "lowest_mixture_of_other_formulas": [{"formula": "Ta4Nb4Pt", "space_group": "I4/mmm", "share_of_atoms": 0.62, "formation_energy_eV_per_atom": -0.23, "structure_is_by_analogy": true}, {"formula": "Nb7Pt", "space_group": "F4_132", "share_of_atoms": 0.249, "formation_energy_eV_per_atom": -0.252, "structure_is_from": "our own calculations"}, {"formula": "Ta3Nb13", "space_group": "Amm2", "share_of_atoms": 0.131, "formation_energy_eV_per_atom": -0.003, "structure_is_from": "Alexandria"}], "energy_above_that_mixture_meV_per_atom": 33}, "notes_on_the_results": {"notes": ["No lower state came from starting with parallel or opposed spins."]}, "run_times": {"relaxation_and_ground_state": ["The learned potential PET-MAD, first guess at the structure, which DFT may not use (20 atoms): 20 s on 4 vCPUs (AMD EPYC).", "r²SCAN single point (20 atoms, 32 k-points, spin-polarised): 71 s on 4 vCPUs (Intel Xeon).", "r²SCAN single point, 22 runs (20 atoms): from 12 s to 46 s (both of those: 96 k-points, spin-polarised, light settings) on 16 vCPUs, summing to 8.9 min.", "r²SCAN relaxation (20 atoms, 120 k-points, 7 steps): 40 s on 16 vCPUs (Intel Xeon).", "r²SCAN single point with band energies (20 atoms, 140 k-points, bands at 193 k-points): 53 s on 16 vCPUs (Intel Xeon).", "r²SCAN single point with density of states (20 atoms, 48 k-points, 384-point k-mesh for the density of states): 34 s on 16 vCPUs (Intel Xeon).", "r²SCAN+SOC single point with density of states (20 atoms, 48 k-points, 384-point k-mesh for the density of states): 82 s on 16 vCPUs (Intel Xeon).", "Together these used 3.4 vCPU-hours."]}}